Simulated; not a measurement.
{"formula": "Mg3Si2O5(OH)4", "space_group": "P31m", "property": "lattice thermal conductivity", "of": {"temperature_K": 300}, "method": {"name": "the phonons' Boltzmann equation with three-phonon, four-phonon and isotope scattering, and wave-like tunnelling between branches, on forces from r²SCAN+rVV10", "program": "The DFT code, and phono3py 4.13, with our own scripts for the force constants, the four-phonon rates and the isotopes' scattering", "known_error": "In our test of r²SCAN+rVV10 near 300 K on 14 crystals of layers or chains, and none of molecules, it was typically a factor of 1.4 from the measured value, and mostly too high. None of those was a metal or a magnet, or held hydrogen. Our first tests had four-phonon rates from the quartic constants alone. With this record's method, on r²SCAN's or r²SCAN+rVV10's forces from the DFT code, 68 crystals' conductivities near 300 K lay a median of 12% above their measured values, and missed them by a factor of 1.3 on average. Most of those have no molecular ion."}, "notes": ["The conductivity is a mean over directions, for the perfect lattice as it is at 0 K, whether or not that survives to this temperature.", "The force constants were fitted to the forces in 78 randomly displaced supercells, with Born charges found by perturbation theory with r²SCAN.", "Across weak bonds the value is the least sure: in three layered crystals, other random supercells moved it by 11 to 24%, and the ratio of the best direction to the worst by up to 37%.", "The strongest bonds set the cubic forces' share, which says little of a loosely held atom.", "The carriers' medians are weighted by the heat that each mode carries, and that of the free path needn't be the product of the other two. These medians follow whichever modes still carry the heat, so more scattering can raise them.", "The carriers' speed along a direction is only its part that way, and the figures that name no direction are of the mean.", "Branches are counted from the lowest at each wavevector.", "The phonons' mesh has 405 wavevectors, and a listed mode's share of the heat is that of all its equivalent wavevectors together. The modes nearest Γ also stand for the longer waves that the mesh misses, so their shares, and those of the lowest frequencies, depend on the mesh.", "Tunnelling between branches is in the conductivity, and is left out of the shares of the heat and of the medians.", "The crystal is taken as perfectly ordered, and any mixing of its elements on one kind of site, as in a solid solution, would usually lower the conductivity, and greatly if their masses differ widely.", "Hydrogen's zero-point motion is large, and its effect on the force constants is left out. In our test, r²SCAN gave LiH 1.5 times its measured conductivity, and NaH 3 times a pressed pellet's.", "An element's sites are numbered in the order in which the structure lists them.", "Wavevectors q are in the reciprocal axes of the conventional cell.", "The remaining notes are on the crystal's structure and ground state.", "The gap in r²SCAN+rVV10 is typically 20 to 30% too narrow, by our tests."], "structure": {"cell": {"a": 5.302, "c": 7.216}, "sites": [["Mg", "3c", 0.3316, 0, 0], ["H", "1a", 0, 0, 0.2891], ["H", "3c", 0.6527, 0, 0.7329], ["Si", "2b", "1/3", "2/3", 0.3837], ["O", "1a", 0, 0, 0.1562], ["O", "2b", "1/3", "2/3", 0.1629], ["O", "3c", 0.5076, 0, 0.4675], ["O", "3c", 0.6656, 0, 0.8657]], "relaxed_in": "r²SCAN+rVV10", "starting_structure": "a measured one from the Crystallography Open Database"}, "values": {"conductivity_W_per_m_K": 18, "conductivity_by_axis_W_per_m_K": {"a": 24, "b": 24, "c": 3.7}, "isotopically_pure_conductivity_W_per_m_K": 18, "conductivity_in_100_nm_grains_W_per_m_K": 11, "conductivity_by_axis_within_one_100_nm_grain_W_per_m_K": {"a": 16, "b": 16, "c": 2.0}, "frequency_below_which_heat_is_carried_in_100_nm_grains_cm-1": {"50%": 132, "90%": 282}, "percent_of_heat_by_the_lowest_three_branches_in_100_nm_grains": 56, "lattice_thermal_diffusivity_mm2_per_s": 6.9, "isochoric_heat_capacity_MJ_per_m3_K": 2.55, "heat_carriers": {"median_free_path_nm": null, "median_speed_km_per_s": 4.5, "median_lifetime_ps": null, "percent_of_heat_capacity_that_carries_half_the_heat": null}, "heat_carriers_along_the_best_direction": {"median_speed_km_per_s": 3.9, "median_lifetime_ps": null, "percent_of_heat_capacity_that_carries_half_the_heat": null}, "heat_carriers_along_the_worst_direction": {"median_speed_km_per_s": 3.6, "median_lifetime_ps": null, "percent_of_heat_capacity_that_carries_half_the_heat": null}, "frequency_below_which_heat_is_carried_cm-1": {"50%": 105, "90%": 247}, "percent_of_heat_by_frequency_cm-1": {"0 to 50": 13, "50 to 100": 34, "100 to 150": 26, "150 to 200": 10, "200 to 250": 8, "250 to 300": 6, "over 300": 4}, "percent_of_heat_by_branch": {"1": 24, "2": 24, "3": 19, "4": 9, "5": 4, "6": 4, "7 to 54": 16}, "modes_that_carry_the_most_heat": [{"branch": 3, "at": "q = (1/9, 0, 1/5)", "equivalent_wavevectors": 12, "frequency_cm-1": 79, "speed_km_per_s": 8.4, "lifetime_ps": null, "percent_of_heat": null}, {"branch": 3, "at": "q = (1/9, 0, 0)", "equivalent_wavevectors": 6, "frequency_cm-1": 76, "speed_km_per_s": 9.0, "lifetime_ps": null, "percent_of_heat": null}, {"branch": 2, "at": "q = (1/9, 0, 2/5)", "equivalent_wavevectors": 12, "frequency_cm-1": 79, "speed_km_per_s": 7.5, "lifetime_ps": null, "percent_of_heat": null}, {"branch": 1, "at": "q = (1/9, 0, 1/5)", "equivalent_wavevectors": 12, "frequency_cm-1": 44, "speed_km_per_s": 4.3, "lifetime_ps": null, "percent_of_heat": null}, {"branch": 1, "at": "q = (1/9, 0, 0)", "equivalent_wavevectors": 6, "frequency_cm-1": 23, "speed_km_per_s": 3.7, "lifetime_ps": null, "percent_of_heat": null}, {"branch": 2, "at": "q = (1/9, 0, 1/5)", "equivalent_wavevectors": 12, "frequency_cm-1": 55, "speed_km_per_s": 4.5, "lifetime_ps": null, "percent_of_heat": null}, {"branch": 2, "at": "q = (1/9, 0, 0)", "equivalent_wavevectors": 6, "frequency_cm-1": 41, "speed_km_per_s": 4.6, "lifetime_ps": null, "percent_of_heat": null}, {"branch": 4, "at": "q = (2/9, 0, 1/5)", "equivalent_wavevectors": 12, "frequency_cm-1": 145, "speed_km_per_s": 7.5, "lifetime_ps": null, "percent_of_heat": null}], "heat_capacity_weighted_anharmonic_linewidth_percent_of_frequency": 1.1, "cubic_forces_at_classical_thermal_displacements_percent_of_harmonic": 16, "four_phonon_percent_of_heat_carrying_phonons_scattering": 6, "tunnelling_percent_of_conductivity": 5}, "measured": ["Measured: thermal conductivity 2.33 W/(m K) (lizardite, 298 K)."], "ground_state": {"method": "r²SCAN+rVV10", "program": "dft", "energy_above_hull_meV_per_atom": 0, "magnetic_order": "none"}, "notes_on_the_results": {"notes": ["The isotopes' scattering is by Tamura's formula, with each atom's density of modes from our own sum over 18,518 wavevectors, in place of phono3py's widths.", "The four-phonon rates are our own sum of the golden rule. Beside the quartic constants, their amplitude has the cubic ones in second order, which cancel much of the quartic term where stiff bonds swing.", "Resonances, which the three-phonon rates already count, are subtracted from the four-phonon ones, and a rate that then falls below zero is set to zero.", "In a piezoelectric crystal single modes' lifetimes are sensitive to the dynamical quadrupoles, which are left out. So the listed modes have no lifetimes or shares of the heat, and only the speed is given for the carriers.", "The conductivity would be 7% higher without four-phonon scattering, and 4% lower in the relaxation-time approximation.", "Our own correction for the longest sound waves, which phono3py's mesh samples poorly, gives 11% of the conductivity.", "The grains' walls are taken to scatter every phonon. The conductivity in grains includes 0.81 W/(m K) of tunnelling, which was calculated again with the walls' scattering added to the modes' widths. The values by axis within one grain include tunnelling.", "Tunnelling isn't calculated again for the mean values without four-phonon scattering and with one isotope of each element, but is held at 0.80 W/(m K).", "By the fitted force constants, the lowest optical mode at Γ is 109 cm⁻¹, moving the atoms mostly perpendicular to c, with 100% of its kinetic energy on O (100% on O3); and the lowest mode of the waves that double the cell, at A, is 28 cm⁻¹, moving the atoms mostly perpendicular to c, with 52% of its kinetic energy on O (17% on O4 and 17% on O3), 27% on Mg and 20% on Si. Under 40 cm⁻¹ the fit can be off by tens of cm⁻¹, and can hide a weak instability. A mode can be low because its atoms are heavy, so these shares needn't show which atom is held most loosely.", "A separate calculation of its harmonic spectrum, by frozen waves, found no imaginary mode at its own wavevectors."]}, "run_times": {"this_property": ["Drawing of randomly displaced supercells: 3 s on 4 vCPUs (AMD EPYC).", "r²SCAN+rVV10 single point, 58 runs: from 4 s (54 atoms, 2×2×2 k-mesh) to 15 s (90 atoms, 6 k-points) on 16 vCPUs, summing to 7.0 min.", "r²SCAN+rVV10 single point, 2 runs (90 atoms, 2×2×2 k-mesh): 3 s each on one H100 GPU.", "r²SCAN+rVV10 single point, 22 runs: from 7 s (54 atoms, 6 k-points) to 44 s (72 atoms, 6 k-points) on 4 vCPUs, summing to 7.9 min.", "r²SCAN DFPT permittivity and Born charges with their ground state (18 atoms, 81 k-points, further k-points of its own for the field's response): 11 s on 4 vCPUs (AMD EPYC 9R45).", "phono3py and our own script, phonon Boltzmann transport with three-phonon scattering and randomly sampled four-phonon processes, after a fit of force constants to given forces (18 atoms, 405 three-phonon q-points): 29 min on 16 vCPUs (Intel Xeon).", "Together these used 10 vCPU-hours and 5 s of an H100."]}}